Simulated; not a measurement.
{"formula": "Au5Si", "space_group": "P1", "property": "orbital make-up of the electronic states", "method": {"name": "r²SCAN, with Löwdin's projections of the states", "program": "our DFT code", "known_error": "In our tests on 61 crystals, our DFT code and VASP agreed within 0.05 eV on a centre and 1 point on a share nine times in ten, but another choice of orbitals often changes a share by 10 to 60% of itself, and typically moves a centre by 0.1 eV, or by 0.3 for an early metal's d and 0.7 for a metal's p."}, "notes": ["Our DFT code projects the states on free atoms' orbitals, made orthogonal by Löwdin's method, and our own script averages over energy, so counts and shares are approximate.", "A shell's centre is the mean energy of the middle 80% of its filled states, over all its element's atoms, and its marks are the means around their 10% and 90% points. Its count includes its share of the bonds, so a formally empty shell has one too.", "Energies are from the Fermi level, and states are counted down to −12 eV, or −17 for Si 3p. A shell may have gaps between its marks, so its centre is a mean and needn't be a level. Weight in a distant band can pull a mark far out, and the centre too.", "Densities of states are of both spins, and are converged to about 5%, except beside narrow peaks and in dips. Those at the Fermi level are averaged over about 0.1 eV, so beside a steep edge they take in its tail.", "These states are calculated without spin–orbit coupling, which would split Au 5d."], "caution": "Some of these results are doubtful; see the notes after them.", "structure": {"cell": {"a": 4.881, "b": 5.032, "c": 5.466, "alpha": 62.2, "beta": 84.56, "gamma": 70.17}, "sites": [["Au", "1a", 0, 0, 0], ["Au", "1a", 0.0128, 0.6282, 0.5904], ["Au", "1a", 0.3622, 0.2642, 0.1109], ["Au", "1a", 0.5212, 0.104, 0.6558], ["Au", "1a", 0.6447, 0.6161, 0.1954], ["Si", "1a", 0.0335, 0.1393, 0.4956]], "relaxed_in": "r²SCAN", "starting_structure": "a calculated one from the Alexandria database"}, "values": {"filled_shells": {"Au 5d": {"electrons_per_atom": 9.7, "centre_eV": -4.68, "lower_mark_eV": -6.6, "upper_mark_eV": -2.8}, "Si 3p": {"electrons_per_atom": 3.1, "centre_eV": -4.66, "lower_mark_eV": -7.7, "upper_mark_eV": -0.8}}, "states_at_the_fermi_level_per_eV_per_atom": 0.23, "mean_states_per_eV_per_atom_in_ranges_from_the_fermi_level": {"−1.5 to 0 eV": 0.3, "−0.3 to 0 eV": 0.21, "0 to 0.3 eV": 0.24, "0 to 1.5 eV": 0.3}, "shares_at_the_fermi_level_percent": {"Au 5d": 25, "Si 3p": 21, "the rest": 53}, "states_at_the_fermi_level_per_eV_per_atom_of_its_element": {"Au 5d": 0.07, "Si 3p": 0.29}}, "ground_state": {"method": "r²SCAN", "program": "our DFT code", "energy_above_hull_meV_per_atom": 51, "magnetic_order": "none"}, "notes_on_the_results": {"notes": ["Within 1.5 eV of the Fermi level the density of states, per eV and atom and averaged over about 0.1 eV, is highest (0.38) at −1.40 eV. Within 1.5 eV of the Fermi level it is lowest (0.21) at −0.20 eV.", "The rest of the states lies in shells that aren't named, such as most elements' outer s, or in no orbital, as between the atoms. At the Fermi level it is so large that the named shells are a poor description. Most metals' empty p shells aren't projected on, so their neighbours' counts and shares take in part of that weight."]}, "run_times": {"this_property": ["Our DFT code, r²SCAN single point with density of states (6 atoms, 8×8×8 k-mesh, 2,940-point k-mesh for the density of states): 86 s on 16 vCPUs (AMD EPYC)."]}}